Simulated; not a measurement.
{"formula": "Ca4FeN4", "space_group": "Ibca", "property": "band gap", "method": {"name": "HSE06, without phonons or spin–orbit coupling", "program": "dft", "known_error": "In our tests on 44 magnetic insulators of 3d metals, HSE06 missed the measured gap, mostly an edge of absorption, by 0.7 eV on average, and was usually too wide."}, "notes": ["HSE06's band edges were sought on its k-mesh, at points where the ground state's bands lie at or near their edges, and where its own levels pointed to a narrower gap. So a place that symmetry doesn't fix is usually taken from those bands, and is only rough.", "HSE06 can open a false gap in a magnetic chalcogenide, pnictide or intermetallic compound of V, Cr, Fe, Co or Ni that is really a metal, or make a real gap far too wide: in one of our tests three times the measured one.", "Coordinates of k are in the reciprocal axes of the conventional cell.", "The remaining notes are on the crystal's structure and ground state.", "r²SCAN can choose the wrong magnetic order, or give one to a crystal that really has none."], "structure": {"cell": {"a": 6.826, "b": 6.938, "c": 22.241}, "sites": [["Ca", "8d", 0.25, 0.0021, 0], ["Ca", "8e", 0, 0.25, 0.1107], ["Ca", "16f", 0.1711, 0.1022, 0.3067], ["Fe", "8e", 0, 0.25, 0.4217], ["N", "8e", 0, 0.25, 0.2205], ["N", "8e", 0, 0.25, 0.4992], ["N", "16f", 0.1501, 0.1, 0.8826]], "relaxed_in": "r²SCAN", "starting_structure": "a calculated one from the Open Quantum Materials Database"}, "values": {"band_gap_eV": 1.7, "gap_type": "indirect", "valence_top_at": "zone-boundary point k = (0, 0, 1)", "conduction_bottom_at": "near k = (0.4, 0.33, 1)", "least_direct_gap_eV": 1.79, "least_direct_gap_at": "zone-boundary point k = (0, 0, 1)"}, "ground_state": {"method": "r²SCAN", "program": "dft", "energy_above_hull_meV_per_atom": 0, "band_gap_eV": 1.09, "magnetic_order": "antiferromagnetic"}, "run_times": {"this_property": ["HSE06 single point with band energies (36 atoms, 15 k-points, bands at 4 k-points, spin-polarised): 94 s on 16 vCPUs (AMD EPYC)."]}}